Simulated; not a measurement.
{"material": "amorphous Mg₂Nb₂O₇ on GaAs", "family": "amorphous insulators on silicon, germanium and other cubic channels", "design": {"channel": "GaAs", "host": "Nb", "guest": "Mg", "share": 0.5, "nitrogen": 0}, "what": "one periodic stack of amorphous Mg₂Nb₂O₇ and GaAs(001), with two interfaces", "formula": "Ga48Mg26Nb26As40O103", "method": "A stack is periodic, with two abrupt interfaces on GaAs(001), and has no native oxide, interlayer, hydrogen or fixed charge. Both of the channel's faces end in Ga. The insulator has just enough extra anions to take the electrons of the faces' cut bonds. The insulator was melted and quenched between the faces by the learned potential PET-MAD, with every mass set to 25 u, under restraints that keep the channel whole, its back bonds free of anions, the anions apart and the film unpolarised. Then r²SCAN relaxed it for up to about eight steps at one k-point, with the channel's inner planes held, and lined up the two sides by the potentials at their atoms. The insulator's edges are medians over 6 cells of the glass alone, which PET-MAD quenched and r²SCAN relaxed. They are from PBE0 with 1/ε∞ of exact exchange, in one snapshot of PET-MAD's zero-point and 300 K vibrations. The channel's edges are HSE06's at r²SCAN's lattice, with the valence edge raised as spin–orbit coupling raises r²SCAN's. The code is our DFT code, but for the channel's lattice and spin–orbit shift and the glass's ε∞, which are VASP's.", "check_against_measurements": {"summary": "This method failed its check, against internal photoemission from one group on 12 channels and photoemission from seven groups on silicon. Between channels, a change in the insulator's conduction edge over the channel's valence edge was 0.68 eV off (root mean square), where 0.5 was allowed and predicting no change gives 0.70. A change of insulator was 0.69 eV off for electrons, against 0.64, and 0.87 for holes, against 0.92. Without silica, both were about twice as far off as predicting no change. Against internal photoemission, the conduction edges of insulators other than silica lay 0.5 eV too low on silicon, on average, and 0.5 eV too high on germanium. Barriers for holes were 0.7 eV too high on average, and Al₂O₃'s and HfO₂'s on silicon 0.9 to 2.3 eV too high. Nine of the alloy channels weren't compared, SiGe among them. The channel's gap, which the barrier for electrons subtracts, is unchecked, as are the density, the permittivity and the bonds.", "properties": {}}, "caveats": ["The potential feels no long-range field, and it sets where the ions near the interface end up, and so the interface's dipole. Melting eight pairs again in r²SCAN moved their mean barriers by up to 0.7 eV, and the standard errors leave that out.", "A stack has a gap if r²SCAN gives it over 0.3 eV at its one k-point. The others are averaged in, and the mean is unsound if they are the majority.", "By our own rule, a cell is partly crystallised if its cations' strongest Bragg peak is over half a perfect crystal's. Glassy ones have 0.15 to 0.4 of it, and some lie between.", "The hybrid's gaps of these glasses can miss those of real films by about 2 eV either way. Silica's is 9.9 eV against a measured 8.9 (Afanas'ev and Stesmans, 2000)."], "this_stack": {"electron_barrier_ev": 0.799, "hole_barrier_ev": 3.651, "r2scan_gap_at_one_k_point_ev": 1.149}, "mean_of_all_stacks": {"electron_barrier_ev": 1.038, "hole_barrier_ev": 3.412, "percent_with_a_gap": 100.0}, "partly_crystallised": false, "strongest_bragg_peak_of_the_cations": 0.211, "mean_atom_of_the_channel_faces": {"bonds_to_insulator_anions": 2.188, "bonds_to_insulator_cations": 0.188, "bonds_along_the_face": 0.0, "share_with_under_four_bonds": 0.0}, "largest_force_left_ev_angstrom": 0.072, "quench_ps": 13.8, "structure_from_learned_potential": {"lattice_angstrom": [[11.336, 0.0, 0.0], [0.0, 11.336, 0.0], [0.0, 0.0, 34.024]], "sites_fractional": [["Ga", 0.961, 0.9611, 0.4241], ["Ga", 0.2706, 0.3149, 0.4194], ["Ga", 0.0121, 0.5239, 0.41], ["Ga", 0.2324, 0.7094, 0.4143], ["Ga", 0.5104, 0.0193, 0.4165], ["Ga", 0.7218, 0.2234, 0.4152], ["Ga", 0.4993, 0.5066, 0.4269], ["Ga", 0.7169, 0.7313, 0.4266], ["As", 0.1232, 0.3808, 0.3717], ["As", 0.3685, 0.1431, 0.381], ["As", 0.1212, 0.8722, 0.3822], ["As", 0.3791, 0.6172, 0.3721], ["As", 0.6209, 0.3812, 0.3782], ["As", 0.8739, 0.1158, 0.3786], ["As", 0.6215, 0.874, 0.376], ["As", 0.8613, 0.6336, 0.3754], ["Ga", 0.9977, 0.2452, 0.3343], ["Ga", 0.2483, 0.0047, 0.3377], ["Ga", 0.9975, 0.7514, 0.3349], ["Ga", 0.2522, 0.5025, 0.3311], ["Ga", 0.4983, 0.2529, 0.335], ["Ga", 0.7472, 0.9955, 0.3342], ["Ga", 0.4984, 0.752, 0.3337], ["Ga", 0.7502, 0.4991, 0.334], ["As", 0.125, 0.125, 0.2915], ["As", 0.375, 0.375, 0.2915], ["As", 0.125, 0.625, 0.2915], ["As", 0.375, 0.875, 0.2915], ["As", 0.625, 0.125, 0.2915], ["As", 0.875, 0.375, 0.2915], ["As", 0.625, 0.625, 0.2915], ["As", 0.875, 0.875, 0.2915], ["Ga", 0.0, 0.0, 0.2499], ["Ga", 0.25, 0.25, 0.2499], ["Ga", 0.0, 0.5, 0.2499], ["Ga", 0.25, 0.75, 0.2499], ["Ga", 0.5, 0.0, 0.2499], ["Ga", 0.75, 0.25, 0.2499], ["Ga", 0.5, 0.5, 0.2499], ["Ga", 0.75, 0.75, 0.2499], ["As", 0.125, 0.375, 0.2082], ["As", 0.375, 0.125, 0.2082], ["As", 0.125, 0.875, 0.2082], ["As", 0.375, 0.625, 0.2082], ["As", 0.625, 0.375, 0.2082], ["As", 0.875, 0.125, 0.2082], ["As", 0.625, 0.875, 0.2082], ["As", 0.875, 0.625, 0.2082], ["Ga", 0.0, 0.25, 0.1666], ["Ga", 0.25, 0.0, 0.1666], ["Ga", 0.0, 0.75, 0.1666], ["Ga", 0.25, 0.5, 0.1666], ["Ga", 0.5, 0.25, 0.1666], ["Ga", 0.75, 0.0, 0.1666], ["Ga", 0.5, 0.75, 0.1666], ["Ga", 0.75, 0.5, 0.1666], ["As", 0.125, 0.125, 0.1249], ["As", 0.375, 0.375, 0.1249], ["As", 0.125, 0.625, 0.1249], ["As", 0.375, 0.875, 0.1249], ["As", 0.625, 0.125, 0.1249], ["As", 0.875, 0.375, 0.1249], ["As", 0.625, 0.625, 0.1249], ["As", 0.875, 0.875, 0.1249], ["Ga", 0.01, 0.9903, 0.0827], ["Ga", 0.2508, 0.2557, 0.0839], ["Ga", 0.9987, 0.5008, 0.0806], ["Ga", 0.2506, 0.7516, 0.083], ["Ga", 0.5008, 0.9989, 0.0832], ["Ga", 0.756, 0.2498, 0.084], ["Ga", 0.4981, 0.5027, 0.082], ["Ga", 0.7545, 0.7488, 0.0844], ["As", 0.1368, 0.3817, 0.0386], ["As", 0.3923, 0.1477, 0.0437], ["As", 0.144, 0.8814, 0.0375], ["As", 0.3766, 0.6365, 0.0402], ["As", 0.6439, 0.3879, 0.0436], ["As", 0.8904, 0.1244, 0.0435], ["As", 0.63, 0.8699, 0.0438], ["As", 0.878, 0.6379, 0.0379], ["Ga", 0.0444, 0.2186, 0.0037], ["Ga", 0.2729, 0.0405, 0.9994], ["Ga", 0.0178, 0.7506, 0.9954], ["Ga", 0.2354, 0.5374, 0.9964], ["Ga", 0.5425, 0.2539, 0.0017], ["Ga", 0.7432, 0.0175, 0.008], ["Ga", 0.5231, 0.741, 0.9967], ["Ga", 0.7268, 0.5376, 0.9976], ["Mg", 0.7439, 0.8641, 0.6975], ["O", 0.4563, 0.0737, 0.7042], ["Nb", 0.3089, 0.145, 0.7171], ["O", 0.1147, 0.4884, 0.5181], ["O", 0.0061, 0.4215, 0.822], ["Mg", 0.5689, 0.9986, 0.9527], ["O", 0.2348, 0.8646, 0.8113], ["O", 0.9614, 0.411, 0.5986], ["Mg", 0.682, 0.6519, 0.8035], ["Nb", 0.0172, 0.9924, 0.73], ["O", 0.8503, 0.8437, 0.4395], ["Nb", 0.3137, 0.0061, 0.8224], ["O", 0.1596, 0.2548, 0.5952], ["Mg", 0.0141, 0.8058, 0.6736], ["Nb", 0.5698, 0.2957, 0.593], ["O", 0.1652, 0.0754, 0.7358], ["O", 0.9444, 0.0026, 0.4777], ["O", 0.9511, 0.6532, 0.564], ["Mg", 0.4811, 0.4928, 0.9398], ["O", 0.1189, 0.837, 0.7392], ["O", 0.4197, 0.3812, 0.5971], ["O", 0.6284, 0.4842, 0.9036], ["O", 0.1309, 0.5972, 0.4381], ["O", 0.6302, 0.739, 0.6828], ["O", 0.5563, 0.1661, 0.6278], ["Mg", 0.6496, 0.1764, 0.4944], ["Nb", 0.3647, 0.2694, 0.7993], ["O", 0.8989, 0.8419, 0.7192], ["O", 0.5955, 0.2494, 0.5433], ["Nb", 0.4689, 0.7866, 0.4736], ["O", 0.2441, 0.3354, 0.8272], ["O", 0.7886, 0.6177, 0.4628], ["O", 0.4202, 0.1685, 0.8466], ["O", 0.828, 0.4131, 0.6918], ["Nb", 0.3768, 0.5415, 0.5755], ["O", 0.1792, 0.5299, 0.881], ["O", 0.3739, 0.0353, 0.9529], ["O", 0.823, 0.3161, 0.8966], ["Mg", 0.8993, 0.7612, 0.7701], ["O", 0.0259, 0.9858, 0.6766], ["Mg", 0.2612, 0.5487, 0.4785], ["O", 0.3717, 0.5347, 0.5235], ["O", 0.9241, 0.1707, 0.8373], ["O", 0.936, 0.5644, 0.8792], ["O", 0.9384, 0.2061, 0.6443], ["O", 0.5284, 0.6006, 0.8267], ["O", 0.594, 0.758, 0.7658], ["Mg", 0.6038, 0.1107, 0.8488], ["Nb", 0.7854, 0.5717, 0.8993], ["Nb", 0.5643, 0.4491, 0.8483], ["O", 0.9034, 0.1183, 0.7337], ["Nb", 0.754, 0.4519, 0.4753], ["O", 0.3467, 0.7108, 0.8948], ["Mg", 0.2516, 0.3795, 0.8875], ["O", 0.5563, 0.664, 0.4389], ["Nb", 0.0479, 0.365, 0.4913], ["O", 0.3197, 0.2905, 0.7447], ["Mg", 0.9156, 0.1057, 0.5225], ["Mg", 0.275, 0.3181, 0.6305], ["O", 0.42, 0.4534, 0.8769], ["O", 0.6012, 0.5146, 0.732], ["Nb", 0.8666, 0.0171, 0.8303], ["O", 0.3094, 0.2538, 0.9196], ["O", 0.8217, 0.8033, 0.5318], ["O", 0.9215, 0.8515, 0.6247], ["O", 0.9401, 0.0945, 0.5787], ["Nb", 0.9555, 0.2324, 0.9135], ["O", 0.0202, 0.6961, 0.8048], ["O", 0.9514, 0.9142, 0.8681], ["O", 0.9701, 0.9489, 0.7918], ["O", 0.7658, 0.3335, 0.7725], ["O", 0.2272, 0.6137, 0.8114], ["Mg", 0.0717, 0.8417, 0.8344], ["O", 0.6766, 0.7795, 0.6023], ["O", 0.5326, 0.3302, 0.9552], ["Nb", 0.0662, 0.5664, 0.8392], ["O", 0.4354, 0.9414, 0.4569], ["Mg", 0.6505, 0.2958, 0.9135], ["O", 0.3679, 0.7469, 0.7521], ["O", 0.9463, 0.0677, 0.9232], ["O", 0.2026, 0.8385, 0.9393], ["O", 0.7496, 0.0504, 0.515], ["O", 0.742, 0.9508, 0.9557], ["O", 0.3721, 0.0995, 0.778], ["O", 0.4891, 0.3703, 0.8009], ["Nb", 0.2484, 0.6081, 0.6747], ["O", 0.72, 0.0724, 0.8044], ["O", 0.1253, 0.6926, 0.6548], ["O", 0.985, 0.2628, 0.529], ["O", 0.3361, 0.9822, 0.8797], ["O", 0.5869, 0.6006, 0.9782], ["O", 0.6827, 0.197, 0.7003], ["O", 0.3556, 0.4352, 0.4432], ["Nb", 0.7518, 0.4671, 0.7386], ["Nb", 0.7894, 0.9068, 0.4911], ["Nb", 0.6004, 0.0774, 0.6733], ["O", 0.8119, 0.5274, 0.9507], ["Nb", 0.5446, 0.7684, 0.6369], ["O", 0.2764, 0.1944, 0.6687], ["O", 0.957, 0.8424, 0.9527], ["O", 0.6588, 0.9799, 0.7346], ["Mg", 0.0798, 0.967, 0.9436], ["O", 0.5125, 0.9563, 0.8197], ["O", 0.3176, 0.7109, 0.4619], ["Nb", 0.3936, 0.1301, 0.905], ["O", 0.4715, 0.6562, 0.5985], ["O", 0.5008, 0.8401, 0.9559], ["Nb", 0.8365, 0.8959, 0.9139], ["O", 0.2519, 0.4539, 0.6625], ["O", 0.8362, 0.6258, 0.6347], ["O", 0.1854, 0.0993, 0.8272], ["O", 0.8072, 0.4761, 0.5245], ["O", 0.135, 0.1005, 0.9784], ["Mg", 0.8563, 0.2385, 0.6916], ["O", 0.689, 0.3835, 0.6113], ["O", 0.6233, 0.1161, 0.9912], ["O", 0.4726, 0.7798, 0.5242], ["O", 0.1664, 0.2926, 0.4643], ["O", 0.4049, 0.6773, 0.6731], ["O", 0.5616, 0.1236, 0.9083], ["Nb", 0.1994, 0.6778, 0.9182], ["O", 0.5939, 0.4541, 0.4719], ["Mg", 0.0659, 0.5336, 0.5748], ["O", 0.1956, 0.6012, 0.7277], ["O", 0.7506, 0.9967, 0.8757], ["O", 0.9682, 0.2927, 0.9632], ["O", 0.227, 0.5624, 0.5921], ["Mg", 0.906, 0.0264, 0.632], ["O", 0.944, 0.4333, 0.4537], ["Nb", 0.219, 0.7242, 0.7657], ["O", 0.6416, 0.292, 0.8527], ["Mg", 0.8701, 0.6421, 0.5138], ["Mg", 0.8309, 0.4567, 0.6343], ["Mg", 0.8176, 0.3468, 0.8323], ["O", 0.7365, 0.5167, 0.8416], ["O", 0.1166, 0.6373, 0.9719], ["O", 0.8093, 0.6034, 0.7635], ["Mg", 0.363, 0.6086, 0.848], ["O", 0.7663, 0.8351, 0.8072], ["O", 0.7414, 0.9982, 0.6594], ["Nb", 0.6282, 0.9059, 0.7838], ["Nb", 0.8428, 0.7375, 0.5972], ["Mg", 0.3662, 0.8645, 0.9227], ["O", 0.7721, 0.7417, 0.9026], ["O", 0.6506, 0.8435, 0.471], ["Mg", 0.738, 0.1558, 0.7544], ["O", 0.307, 0.5357, 0.9481], ["O", 0.0996, 0.7268, 0.8777], ["O", 0.0906, 0.2812, 0.8883], ["O", 0.5117, 0.9224, 0.645], ["Nb", 0.0016, 0.2481, 0.5944], ["Mg", 0.0862, 0.253, 0.8308], ["O", 0.7682, 0.2799, 0.4662], ["O", 0.6149, 0.1227, 0.4409], ["Mg", 0.511, 0.671, 0.7229]]}, "structure_after_r2scan": {"lattice_angstrom": [[11.336, 0.0, 0.0], [0.0, 11.336, 0.0], [0.0, 0.0, 34.024]], "sites_fractional": [["Ga", 0.9582, 0.9559, 0.4233], ["Ga", 0.2669, 0.3075, 0.4171], ["Ga", 0.0085, 0.5196, 0.4085], ["Ga", 0.2287, 0.7067, 0.4134], ["Ga", 0.5064, 0.0146, 0.4155], ["Ga", 0.7199, 0.2163, 0.4145], ["Ga", 0.4942, 0.5014, 0.4245], ["Ga", 0.7144, 0.7263, 0.4237], ["As", 0.1206, 0.3775, 0.3704], ["As", 0.3667, 0.1396, 0.3798], ["As", 0.1196, 0.8703, 0.3819], ["As", 0.3758, 0.6152, 0.3713], ["As", 0.6216, 0.3771, 0.3775], ["As", 0.8725, 0.1113, 0.3782], ["As", 0.6187, 0.8719, 0.375], ["As", 0.8604, 0.6307, 0.3739], ["Ga", 0.9948, 0.2426, 0.3339], ["Ga", 0.247, 0.0024, 0.3371], ["Ga", 0.9971, 0.7504, 0.3346], ["Ga", 0.2495, 0.4998, 0.3306], ["Ga", 0.4977, 0.2508, 0.3346], ["Ga", 0.7456, 0.9937, 0.3338], ["Ga", 0.496, 0.7493, 0.3331], ["Ga", 0.7483, 0.4962, 0.3333], ["As", 0.125, 0.125, 0.2915], ["As", 0.375, 0.375, 0.2915], ["As", 0.125, 0.625, 0.2915], ["As", 0.375, 0.875, 0.2915], ["As", 0.625, 0.125, 0.2915], ["As", 0.875, 0.375, 0.2915], ["As", 0.625, 0.625, 0.2915], ["As", 0.875, 0.875, 0.2915], ["Ga", 0.0, 0.0, 0.2499], ["Ga", 0.25, 0.25, 0.2499], ["Ga", 0.0, 0.5, 0.2499], ["Ga", 0.25, 0.75, 0.2499], ["Ga", 0.5, 0.0, 0.2499], ["Ga", 0.75, 0.25, 0.2499], ["Ga", 0.5, 0.5, 0.2499], ["Ga", 0.75, 0.75, 0.2499], ["As", 0.125, 0.375, 0.2082], ["As", 0.375, 0.125, 0.2082], ["As", 0.125, 0.875, 0.2082], ["As", 0.375, 0.625, 0.2082], ["As", 0.625, 0.375, 0.2082], ["As", 0.875, 0.125, 0.2082], ["As", 0.625, 0.875, 0.2082], ["As", 0.875, 0.625, 0.2082], ["Ga", 0.0, 0.25, 0.1666], ["Ga", 0.25, 0.0, 0.1666], ["Ga", 0.0, 0.75, 0.1666], ["Ga", 0.25, 0.5, 0.1666], ["Ga", 0.5, 0.25, 0.1666], ["Ga", 0.75, 0.0, 0.1666], ["Ga", 0.5, 0.75, 0.1666], ["Ga", 0.75, 0.5, 0.1666], ["As", 0.125, 0.125, 0.1249], ["As", 0.375, 0.375, 0.1249], ["As", 0.125, 0.625, 0.1249], ["As", 0.375, 0.875, 0.1249], ["As", 0.625, 0.125, 0.1249], ["As", 0.875, 0.375, 0.1249], ["As", 0.625, 0.625, 0.1249], ["As", 0.875, 0.875, 0.1249], ["Ga", 0.009, 0.9895, 0.083], ["Ga", 0.2516, 0.2536, 0.0839], ["Ga", 0.9986, 0.4982, 0.081], ["Ga", 0.252, 0.7493, 0.0829], ["Ga", 0.5011, 0.997, 0.0833], ["Ga", 0.7561, 0.2482, 0.084], ["Ga", 0.499, 0.5005, 0.0823], ["Ga", 0.7543, 0.7477, 0.0841], ["As", 0.1332, 0.3746, 0.0385], ["As", 0.3879, 0.1399, 0.0429], ["As", 0.1385, 0.8742, 0.0371], ["As", 0.3749, 0.6298, 0.0398], ["As", 0.6384, 0.3799, 0.043], ["As", 0.8863, 0.1192, 0.0431], ["As", 0.6247, 0.8642, 0.0429], ["As", 0.8729, 0.6293, 0.038], ["Ga", 0.0404, 0.2112, 0.0037], ["Ga", 0.2645, 0.0296, 1.0], ["Ga", 0.0119, 0.7384, 0.9959], ["Ga", 0.2318, 0.5271, 0.9974], ["Ga", 0.5356, 0.2439, 0.0011], ["Ga", 0.7384, 0.012, 0.0077], ["Ga", 0.5196, 0.731, 0.9955], ["Ga", 0.7215, 0.5267, 0.9976], ["Mg", 0.7349, 0.8433, 0.697], ["O", 0.4564, 0.0667, 0.7017], ["Nb", 0.3044, 0.1287, 0.7156], ["O", 0.1103, 0.4767, 0.5129], ["O", 0.9966, 0.4034, 0.8227], ["Mg", 0.5636, 0.9855, 0.953], ["O", 0.2303, 0.8424, 0.8124], ["O", 0.9546, 0.4002, 0.5991], ["Mg", 0.6766, 0.6382, 0.8039], ["Nb", 0.0141, 0.9624, 0.7268], ["O", 0.8479, 0.8383, 0.4378], ["Nb", 0.308, 0.9871, 0.8216], ["O", 0.1555, 0.2449, 0.5942], ["Mg", 0.9837, 0.7701, 0.6651], ["Nb", 0.575, 0.2937, 0.5941], ["O", 0.1634, 0.0475, 0.7293], ["O", 0.9391, 0.9964, 0.4768], ["O", 0.9382, 0.6331, 0.561], ["Mg", 0.475, 0.4806, 0.94], ["O", 0.1115, 0.817, 0.7429], ["O", 0.4205, 0.3716, 0.5957], ["O", 0.6197, 0.4692, 0.9029], ["O", 0.1264, 0.595, 0.436], ["O", 0.626, 0.7147, 0.682], ["O", 0.569, 0.1607, 0.6282], ["Mg", 0.6445, 0.1716, 0.494], ["Nb", 0.3537, 0.2497, 0.7991], ["O", 0.8922, 0.8146, 0.7166], ["O", 0.605, 0.2478, 0.5448], ["Nb", 0.4665, 0.7799, 0.4718], ["O", 0.2343, 0.3173, 0.8272], ["O", 0.782, 0.6082, 0.4596], ["O", 0.4112, 0.1477, 0.8457], ["O", 0.8302, 0.4021, 0.6924], ["Nb", 0.368, 0.5296, 0.5735], ["O", 0.1644, 0.5084, 0.8837], ["O", 0.3646, 0.0198, 0.9528], ["O", 0.815, 0.2908, 0.8956], ["Mg", 0.8953, 0.744, 0.7698], ["O", 0.0164, 0.9524, 0.6736], ["Mg", 0.2569, 0.542, 0.4765], ["O", 0.3696, 0.5279, 0.5215], ["O", 0.9156, 0.1497, 0.8341], ["O", 0.9223, 0.5468, 0.8785], ["O", 0.9415, 0.1905, 0.6447], ["O", 0.521, 0.5814, 0.8247], ["O", 0.5869, 0.7404, 0.7646], ["Mg", 0.5978, 0.0921, 0.8487], ["Nb", 0.774, 0.5579, 0.8999], ["Nb", 0.5564, 0.4312, 0.8476], ["O", 0.9061, 0.0952, 0.732], ["Nb", 0.7485, 0.4424, 0.4724], ["O", 0.3366, 0.6943, 0.8942], ["Mg", 0.2441, 0.3607, 0.8861], ["O", 0.553, 0.6585, 0.4369], ["Nb", 0.0421, 0.3519, 0.4876], ["O", 0.3043, 0.2715, 0.7451], ["Mg", 0.9078, 0.1025, 0.521], ["Mg", 0.273, 0.3105, 0.6289], ["O", 0.4114, 0.4397, 0.8761], ["O", 0.5983, 0.492, 0.7306], ["Nb", 0.8597, 0.9954, 0.8294], ["O", 0.303, 0.238, 0.9185], ["O", 0.8142, 0.7928, 0.5303], ["O", 0.9193, 0.8509, 0.6132], ["O", 0.9291, 0.0909, 0.5774], ["Nb", 0.9486, 0.2142, 0.9145], ["O", 0.0157, 0.6759, 0.805], ["O", 0.9454, 0.8983, 0.8676], ["O", 0.956, 0.9241, 0.79], ["O", 0.7657, 0.3146, 0.7723], ["O", 0.2193, 0.5894, 0.8134], ["Mg", 0.0659, 0.8212, 0.8355], ["O", 0.6715, 0.7429, 0.6025], ["O", 0.5238, 0.3176, 0.954], ["Nb", 0.0573, 0.547, 0.841], ["O", 0.4311, 0.9349, 0.4551], ["Mg", 0.6423, 0.2757, 0.9137], ["O", 0.3571, 0.7166, 0.7527], ["O", 0.9384, 0.0491, 0.9238], ["O", 0.1937, 0.8224, 0.9386], ["O", 0.7431, 0.0424, 0.5134], ["O", 0.7369, 0.9384, 0.9557], ["O", 0.3659, 0.0806, 0.7765], ["O", 0.4782, 0.3504, 0.8005], ["Nb", 0.2435, 0.5995, 0.6774], ["O", 0.711, 0.0507, 0.8028], ["O", 0.1301, 0.6869, 0.6542], ["O", 0.9832, 0.2571, 0.5281], ["O", 0.3254, 0.9667, 0.8792], ["O", 0.584, 0.5909, 0.9767], ["O", 0.6902, 0.1804, 0.7004], ["O", 0.3498, 0.4285, 0.4407], ["Nb", 0.7491, 0.4493, 0.739], ["Nb", 0.785, 0.8998, 0.4895], ["Nb", 0.6042, 0.0649, 0.6732], ["O", 0.8052, 0.5109, 0.9502], ["Nb", 0.5356, 0.7489, 0.6374], ["O", 0.2754, 0.1892, 0.6684], ["O", 0.95, 0.826, 0.9521], ["O", 0.6507, 0.959, 0.7327], ["Mg", 0.0734, 0.9524, 0.9459], ["O", 0.5017, 0.936, 0.8182], ["O", 0.3143, 0.7051, 0.4607], ["Nb", 0.3854, 0.1126, 0.9052], ["O", 0.4477, 0.6532, 0.5984], ["O", 0.4967, 0.8267, 0.9536], ["Nb", 0.8299, 0.8819, 0.9144], ["O", 0.2513, 0.4512, 0.6593], ["O", 0.8653, 0.6348, 0.6382], ["O", 0.1792, 0.0818, 0.8241], ["O", 0.7971, 0.4675, 0.5218], ["O", 0.1286, 0.0925, 0.9777], ["Mg", 0.8639, 0.2262, 0.6925], ["O", 0.6871, 0.3913, 0.6123], ["O", 0.6227, 0.111, 0.9882], ["O", 0.4743, 0.7711, 0.5223], ["O", 0.1594, 0.2786, 0.4605], ["O", 0.4014, 0.6649, 0.6746], ["O", 0.5537, 0.1057, 0.9074], ["Nb", 0.1917, 0.6601, 0.919], ["O", 0.5886, 0.4413, 0.4686], ["Mg", 0.0552, 0.5141, 0.5696], ["O", 0.1781, 0.5816, 0.7287], ["O", 0.743, 0.9783, 0.8748], ["O", 0.9613, 0.2818, 0.9629], ["O", 0.2155, 0.5384, 0.5865], ["Mg", 0.9022, 0.016, 0.6308], ["O", 0.9383, 0.4249, 0.4506], ["Nb", 0.2086, 0.7, 0.7681], ["O", 0.6319, 0.2746, 0.8522], ["Mg", 0.8584, 0.6331, 0.5107], ["Mg", 0.8332, 0.4614, 0.6363], ["Mg", 0.812, 0.3304, 0.8329], ["O", 0.7266, 0.4977, 0.8408], ["O", 0.1111, 0.6243, 0.9728], ["O", 0.8024, 0.5864, 0.7638], ["Mg", 0.3593, 0.5943, 0.8478], ["O", 0.7557, 0.8153, 0.8069], ["O", 0.741, 0.9789, 0.6587], ["Nb", 0.6199, 0.8888, 0.7827], ["Nb", 0.8381, 0.7278, 0.5934], ["Mg", 0.3576, 0.8486, 0.9221], ["O", 0.763, 0.7275, 0.9026], ["O", 0.6478, 0.8395, 0.4681], ["Mg", 0.7439, 0.1381, 0.7545], ["O", 0.3025, 0.5265, 0.9487], ["O", 0.0886, 0.7056, 0.8781], ["O", 0.0817, 0.2577, 0.8876], ["O", 0.5162, 0.9051, 0.645], ["Nb", 0.9972, 0.2384, 0.5943], ["Mg", 0.0768, 0.2332, 0.8304], ["O", 0.7688, 0.2691, 0.4655], ["O", 0.6089, 0.1202, 0.4397], ["Mg", 0.5077, 0.6487, 0.7232]]}, "definitions": "The barrier for holes is the channel's valence edge less the insulator's, and that for electrons is the insulator's conduction edge less the channel's. By our own rule, the glass's valence edge passes over one filled level for every 20 anions, which in oxides usually puts it 0.2 to 0.7 eV under the highest, and with nitrogen can put it further. Its conduction edge passes over up to as many empty levels that are spread over fewer than ten atoms.", "run_times": ["r²SCAN and HSE06 on the channel's crystal in our DFT code (8 atoms): 46 s on 16 vCPUs (Intel Xeon).", "melt, quench and vibrations of the glass with PET-MAD, 6 runs (110 atoms): 2,274 to 3,875 s each on 4 vCPUs (AMD EPYC).", "r²SCAN relaxation of the glass in our DFT code, 6 runs (110 atoms): 249 to 923 s each on 16 vCPUs (AMD EPYC, Intel Xeon).", "levels of the glass in our DFT code, once with HSE06 and twice with dielectric-dependent PBE0, 6 runs (110 atoms): 264 to 522 s each on 16 vCPUs (AMD EPYC, Intel Xeon).", "melt and quench of the insulator on the channel with PET-MAD, 10 runs (243 atoms): 512 to 2,111 s each on 16 vCPUs (AMD EPYC, Intel Xeon).", "r²SCAN relaxation of the stack in our DFT code, 10 runs (243 atoms): 251 to 1,042 s each on 16 vCPUs (AMD EPYC, Intel Xeon)."]}